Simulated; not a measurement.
{"formula": "MgRhAs", "space_group": "P4/nmm", "property": "optical response and colour of a metal", "method": {"name": "r²SCAN", "program": "dft", "known_error": "In our tests on 21 metals, its reflectance near 633 nm missed the measured one by 4 percentage points in the median, but by 19 to 28 in copper, TiN and AuAl₂, and in an earlier test by 38 in VN."}, "notes": ["The spectrum is that of independent particles, without local fields or spin–orbit coupling. The free electrons' damping isn't calculated, but taken as 0.1 eV. The transitions between bands are smeared by 0.1 eV, and their lifetimes, which would smooth peaks and dips, are left out.", "A reflectance is a flat surface's at normal incidence, and the colour is that of its mirror reflection in daylight. They and ε are means over polarisations. The film is free-standing and has that mean ε, and the sunlight is AM1.5G. The sphere is far smaller than the wavelength, and a value for a range is a mean over photon energy. The dip is the lowest clear local minimum from 390 to 750 nm, and its place is only rough.", "These are the figures of the magnetic order that is given, and can change much with that order. The plasma energy and colour can be far off if the moments are false.", "The lowest plasmon is taken as the first energy at which ε₁ rises through zero with an ε₂ under 2, or under 5 if that zero is sharp. The strongest peak of energy loss can lie far higher."], "caution": "The crystal's structure or ground state is in some doubt; see the notes after the results.", "structure": {"origin_choice": 2, "cell": {"a": 4.071, "c": 6.099}, "sites": [["Mg", "2c", 0.25, 0.25, 0.3101], ["Rh", "2a", 0.75, 0.25, 0], ["As", "2c", 0.25, 0.25, 0.7479]], "relaxed_in": "r²SCAN", "starting_structure": "a calculated one from the Alexandria database"}, "values": {"unscreened_plasma_energy_of_free_electrons_eV": 3.5, "least_unscreened_plasma_energy_over_polarisations_eV": 3.26, "polarisation_of_plasmon_and_onset": "along c", "lowest_plasmon_eV": 2.2, "interband_onset_eV": null, "width_of_clear_window_above_plasmon_eV": 0.0, "reflectance_percent": {"450 nm": 36, "550 nm": 32, "633 nm": 39, "650 nm": 40}, "permittivity_at_633_nm": {"ε1": 1.9, "ε2": 6.5}, "dip_in_reflectance": {"wavelength_nm": 530, "reflectance_percent": 31}, "interband_ε2": {"0.5 eV": 38, "0.75 eV": 36, "1 eV": 30, "1.25 eV": 23, "1.5 eV": 11, "2 eV": 6.2, "3 eV": 11, "5 eV": 9.3}, "colour_CIELAB": {"L*": 65, "a*": 8, "b*": -2, "C*": 9}, "sunlight_absorbed_by_an_opaque_piece_percent": 50, "daylight_through_a_10_nm_film_percent": 46, "width_of_hyperbolic_range_eV": 0.0, "absorption_of_a_small_sphere_in_water_um2_per_um3": {"400 to 700 nm": 18, "700 to 1350 nm": 9.0}, "mean_interband_ε2_from_800_to_2500_nm": 28}, "ground_state": {"method": "r²SCAN", "program": "dft", "energy_above_hull_meV_per_atom": 108, "magnetic_order": "ferromagnetic", "kind_of_order_is_decided_in_this_method": false}, "notes_on_the_results": {"notes": ["The free electrons' plasma energy is 3.50 eV (3.3 across c and 3.9 along c). The plasmon is given for light polarised along c, where the crystal conducts best. With the transitions between bands, the lowest plasmon lies at 2.20 eV, where that polarisation's ε₁ rises through zero and ε₂, with the free electrons' part, is 2.5. With such a loss a zero counts only if its width is under a fifth of its energy, and this one's is 0.32 eV. By axis, the lowest plasmons are: none under 8 eV (a zero at 0.58 eV is too damped) across c and 2.20 eV along c.", "Up to 8 eV, the mean ε₂ of the transitions between bands has local peaks of 11 at 2.9 eV, 11 at 3.8 eV and 9.1 at 7.4 eV. For light polarised along c, the ε₂ of the transitions between bands is already over 1 at 0.3 eV, the lowest energy that is looked at, so no onset is given. It is over 1 at the plasmon, so no clear window, in which it would stay under 1, opens there.", "At 633 nm, by axis, ε is 4.9 + 7.4i across c and −4.3 + 4.6i along c. Depending on the polarisation, it reflects 31% across c and 57% along c, a contrast of 26 points.", "Between 0.5 and 5 eV, a small sphere of it in water absorbs with its most prominent peak at 2.06 eV, where its cross-section for each volume is 29 μm² per μm³ and ε is −2.6 + 3.0i for the polarisation that absorbs most. By 5 eV that cross-section has risen further, to 51. The sphere's plasmon needs ε₁ near −3.5 and a small ε₂.", "From 1.70 eV to 2.19 eV, ε₁ is negative for one polarisation and positive for another, and that is the widest of several such stretches. But to count as hyperbolic it has to be larger in size than ε₂ in both, and no such range is 0.05 eV wide. Within that stretch it comes nearest at 2.05 eV, where ε is 7.3 + 8.3i across c and −2.9 + 3.2i along c.", "The remaining notes are on the crystal's structure and ground state.", "The magnetic order is undecided, since the lowest states are too close to rank with confidence. DFT often gives a metal weak moments that the real one lacks, so this one's may not be real."]}, "run_times": {"this_property": ["r²SCAN single point with independent-particle optics (6 atoms, 864 k-points, 41 empty bands, spin-polarised): 10 min on 4 vCPUs (AMD EPYC)."]}}